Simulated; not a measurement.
{"formula": "Mg2CoI6", "space_group": "P-31m", "property": "refractive index and optical absorption", "method": {"name": "r²SCAN+U+rVV10 by independent particles, moved to HSE06's gap, without excitons, local fields, phonons or spin–orbit coupling", "program": "dft", "known_error": "We have no test on magnets, and in our tests on 54 other crystals with direct gaps over 1.2 eV, it missed the refractive index measured below the gap by 3% on average."}, "notes": ["In a magnet one shift for all transitions is crude, and those within an ion's own shell, which colour many such crystals, are missing. Local fields would lower the index and the absorption most for light polarised perpendicular to its layers. In our tests on four layered semiconductors, that index less the one within the layers was 0.2 to 0.6 too high, so a large birefringence may be half the real one, and a small one many times too small or of the wrong sign. If p, d or f levels of I form a band edge, spin–orbit coupling mixes them, which can brighten a weak or forbidden transition, though not one that parity forbids.", "The onsets share the error of HSE06's gap. In our tests on 44 magnetic insulators of 3d metals, HSE06 missed the measured gap, mostly an edge of absorption, by 0.7 eV on average, and was usually too wide.", "The remaining notes are on the crystal's structure and ground state.", "In our tests on five chlorides and bromides, the gap in r²SCAN with a U was up to 1.5 eV too narrow.", "With spin–orbit coupling a gap in r²SCAN+U+rVV10 is usually too narrow, so it needn't be nearer the real one than the gap without.", "r²SCAN+U+rVV10 can choose the wrong magnetic order, or give one to a crystal that really has none."], "caution": "Some of these results are doubtful; see the notes after them.", "values": {"refractive_index_at_long_wavelengths": 2.11, "electronic_permittivity": 4.45, "refractive_index_at_589_nm": 2.19, "refractive_index_at_589_nm_by_polarisation": {"across c": 2.21, "along c": 2.16}, "birefringence_at_long_wavelengths": 0.043, "birefringence_at_589_nm": 0.048, "abbe_number": 17, "onset_of_direct_absorption_at_1_per_μm_eV": 3.04, "onset_above_band_gap_eV": 0.1, "onset_of_direct_absorption_at_10_per_μm_eV": 3.47, "direct_absorption_at_589_nm_per_μm": 0, "efficiency_of_an_ideal_solar_cell_0.5_μm_thick_by_direct_absorption_percent": 4.2}, "structure": {"cell": {"a": 7.131, "c": 6.816}, "sites": [["Mg", "2c", "1/3", "2/3", 0], ["Co", "1a", 0, 0, 0], ["I", "6k", 0.3254, 0, 0.2397]], "relaxed_in": "r²SCAN+U+rVV10 (U = 2.3 eV on Co)", "starting_structure": "a calculated one from the Alexandria database"}, "ground_state": {"method": "r²SCAN+U+rVV10", "program": "dft", "energy_above_hull_meV_per_atom": 5, "magnetic_order": "antiferromagnetic"}, "notes_on_the_results": {"notes": ["Every transition is moved up by 0.70 eV, which makes the least direct gap 2.93 eV, as in HSE06. That is also its band gap.", "The transition across r²SCAN+U+rVV10's least direct gap is weak: its Kane energy 2|p|²/m is 0.04 eV, as a mean over polarisations (0.00 across c and 0.13 along c). The first transition at that point whose mean Kane energy is 1 eV or more lies 1.99 eV higher.", "The polarisations' onsets lie close together: their spread, from where one reaches 1 per μm to where all do, is 0.07 eV.", "Up to 10 eV, the mean ε₂, smoothed by 0.1 eV, has peaks of 1.3 at 3.6 eV and 8.9 at 8.1 eV.", "Sunlight (AM1.5G) offers 2.2 mA/cm² above the band gap of 2.93 eV, of which a film 500 nm thick on a mirror, with no reflection at its front, absorbs 1.7. With only the radiative loss of a perfect absorber with that gap, a film's efficiency would be 4.2%.", "Spin–orbit coupling, which is left out, narrows the band gap by an estimated 0.31 eV, and may move the onsets by as much. The Abbe number would be lower, with the edge so near to blue light. A solar cell's efficiency could be far from this one.", "The remaining notes are on the crystal's structure and ground state.", "The ground state's band edges weren't searched for again with spin–orbit coupling, so its gap with that may be too wide."]}, "run_times": {"this_property": ["HSE06 single point with band energies (18 atoms, 18 k-points, bands at 2 k-points, spin-polarised): 56 s on 32 vCPUs (Intel Xeon).", "r²SCAN+U+rVV10 single point with independent-particle optics (18 atoms, 75 k-points, 252 bands, k·p interpolation between the k-points, spin-polarised): 3.0 min on 16 vCPUs (Intel Xeon).", "r²SCAN+U+rVV10 single point with independent-particle optics (18 atoms, 75 k-points, 1 k-point for the optics, 46 empty bands, spin-polarised): 50 s on 16 vCPUs (Intel Xeon).", "Together these used 90 vCPU-minutes."]}}